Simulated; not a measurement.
{"formula": "BaZrTe3", "space_group": "Pnma", "property": "spin–orbit splittings at the band edges", "method": {"name": "r²SCAN with spin–orbit coupling", "program": "dft", "known_error": "In our tests on 11 semiconductors with no atom heavier than tellurium, r²SCAN's split-off energies were typically 5% under the measured ones (in Carrier and Wei, arXiv:cond-mat/0403409), while its gaps are usually too narrow, and its spin splittings have had only one test against measurement (Sakano et al., arXiv:1205.3005)."}, "notes": ["The bands, and so the gap, were made self-consistent with spin–orbit coupling, with no atom moved.", "The crystal has an inversion, which with time reversal keeps every level twofold, so no band's spins are split.", "Coordinates of k are in the reciprocal axes of the conventional cell.", "The remaining notes are on the crystal's structure and ground state.", "The ground state's band edges weren't searched for again with spin–orbit coupling, so its gap with that may be too wide. The ground state's two gaps alone don't show whether spin–orbit coupling has inverted the bands."], "caution": "Some of these results are doubtful; see the notes after them.", "values": {"r²SCAN_gap_without_the_coupling_eV": 0.17, "r²SCAN_gap_with_the_coupling_eV": 0.08, "valence_top_at": "near k = (0, 0.07, 0.01)", "conduction_bottom_at": "near k = (0.25, 0, 0)", "valence_spin_splitting_meV": 0, "valence_spin_splitting_coefficient_α_eV_Å": 0, "conduction_spin_splitting_meV": 0, "conduction_spin_splitting_coefficient_α_eV_Å": 0}, "structure": {"cell": {"a": 9.717, "b": 4.301, "c": 16.042}, "sites": [["Ba", "4c", 0.0661, 0.25, 0.1742], ["Zr", "4c", 0.3377, 0.25, 0.9422], ["Te", "4c", 0.2121, 0.25, 0.7841], ["Te", "4c", 0.3368, 0.25, 0.5062], ["Te", "4c", 0.4719, 0.25, 0.1081]], "relaxed_in": "r²SCAN+rVV10", "starting_structure": "a calculated one from the Alexandria database"}, "ground_state": {"method": "r²SCAN+rVV10", "program": "dft", "energy_above_hull_meV_per_atom": 0, "magnetic_order": "none"}, "notes_on_the_results": {"notes": ["In so narrow a gap the coupling may have inverted the bands, which this calculation doesn't check.", "Without the coupling, neither edge is a threefold level that lies clear of the other bands, so no split-off energy is given.", "The remaining notes are on the crystal's structure and ground state.", "In r²SCAN+rVV10, a gap as narrow as this crystal's is often half the real one, or less."]}, "run_times": {"this_property": ["r²SCAN single point, 2 runs (20 atoms): 21 s (16 k-points) and 43 s (60 k-points) on 4 vCPUs (Intel Xeon).", "r²SCAN single point with band energies, 5 runs (20 atoms, 36 k-points): from 18 s (bands at 17 k-points) to 39 s (bands at 61 k-points) on 16 vCPUs (Intel Xeon), summing to 2.3 min.", "r²SCAN+SOC single point with band energies (20 atoms, 30 k-points, with a search for the band edges over many further k-points): 1.7 min on 16 vCPUs (Intel Xeon).", "Together these used 67 vCPU-minutes."]}}